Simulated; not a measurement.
{"formula": "MgAg4", "space_group": "I4/m", "property": "orbital make-up of the electronic states", "method": {"name": "r²SCAN, with Löwdin's projections of the states", "program": "our DFT code", "known_error": "In our tests on 61 crystals, our DFT code and VASP agreed within 0.05 eV on a centre and 1 point on a share nine times in ten, but another choice of orbitals often changes a share by 10 to 60% of itself, and typically moves a centre by 0.1 eV, or by 0.3 for an early metal's d and 0.7 for a metal's p."}, "notes": ["Our DFT code projects the states on free atoms' orbitals, made orthogonal by Löwdin's method, and our own script averages over energy, so counts and shares are approximate.", "A shell's centre is the mean energy of the middle 80% of its filled states, over all its element's atoms, and its marks are the means around their 10% and 90% points. Its count includes its share of the bonds, so a formally empty shell has one too.", "Energies are from the Fermi level, and states are counted down to −12 eV. A shell may have gaps between its marks, so its centre is a mean and needn't be a level. Weight in a distant band can pull a mark far out, and the centre too.", "Densities of states are of both spins, and are converged to about 5%, except beside narrow peaks and in dips. Those at the Fermi level are averaged over about 0.1 eV, so beside a steep edge they take in its tail."], "caution": "Some of these results are doubtful; see the notes after them.", "values": {"filled_shells": {"Ag 4d": {"electrons_per_atom": 9.9, "centre_eV": -4.99, "lower_mark_eV": -6.2, "upper_mark_eV": -3.8}}, "states_at_the_fermi_level_per_eV_per_atom": 0.27, "mean_states_per_eV_per_atom_in_ranges_from_the_fermi_level": {"−1.5 to 0 eV": 0.27, "−0.3 to 0 eV": 0.28, "0 to 0.3 eV": 0.27, "0 to 1.5 eV": 0.26}, "shares_at_the_fermi_level_percent": {"Ag 4d": 10, "the rest": 90}, "states_at_the_fermi_level_per_eV_per_atom_of_its_element": {"Ag 4d": 0.034}}, "structure": {"cell": {"a": 6.499, "c": 4.123}, "sites": [["Mg", "2a", 0, 0, 0], ["Ag", "8h", 0.2002, 0.4001, 0]], "relaxed_in": "r²SCAN", "starting_structure": "a calculated one from the Alexandria database"}, "ground_state": {"method": "r²SCAN", "program": "our DFT code", "energy_above_hull_meV_per_atom": 2, "magnetic_order": "none"}, "notes_on_the_results": {"notes": ["Within 1.5 eV of the Fermi level the density of states, per eV and atom and averaged over about 0.1 eV, is highest (0.28) at +0.45 eV. Within 1.5 eV of the Fermi level it is lowest (0.23) at the upper end of that range.", "The rest of the states lies in shells that aren't named, such as most elements' outer s, or in no orbital, as between the atoms. At the Fermi level it is so large that the named shells are a poor description. Most metals' empty p shells aren't projected on, so their neighbours' counts and shares take in part of that weight."]}, "run_times": {"this_property": ["Our DFT code, r²SCAN single point with density of states (5 atoms, 10×10×10 k-mesh, 19×19×19 k-mesh for the density of states): 22 s on 16 vCPUs (AMD EPYC)."]}}